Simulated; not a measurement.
{"defect": "interstitial N", "stack": "monoclinic HfO₂(010) between TiN(001) electrodes", "series": ["Interstitial N, in a stack of monoclinic HfO₂(010) between TiN(001) electrodes, by its depth", "Interstitials at interface 1, in a stack of monoclinic HfO₂(010) between TiN(001) electrodes, by the element", "Interstitial N at the interface, for monoclinic HfO₂ between electrodes, by the electrode"], "model": "The clean cell has 288 atoms and an area of 107 Å², with sides of 10.6 and 10.7 Å. It repeats the electrode and the oxide with no vacuum, so it's a shorted capacitor with two interfaces, whose outer planes of metal are 21.5 Å apart. The electrode is 5 atomic planes of rock-salt TiN(001). It's strained by +2.5% and −3.0% in the plane, to fit the oxide, which has r²SCAN's lattice. The oxide has its exact formula, with no further oxygen for the electrode. From interface 1 to 2, its planes of 8 cations have 12, 12, 16, 16, 16, 16, 13 and 11 O atoms before, between and after them. The electrode has drawn O outwards, so that the oxide's outer layers are rebuilt and have O vacancies of their own. The learned potential PET-MAD annealed its faces from 2200 K, with springs that kept the electrode whole and the layers from mixing. r²SCAN took the lowest of 3 such stacks, tried 14 local disturbances on it (none of the last round lowered it by over 0.06 eV), and relaxed its atoms and period. It is one model, and a real interface has many structures. ", "method": "Plane-wave PAW DFT, with waves that fade out about a cutoff of 510 eV and end at 561, a shifted 2×2×1 k-mesh and 0.2 eV of Gaussian smearing, extrapolated to none. The meta-GGA r²SCAN relaxed all the atoms. The screened hybrid HSE06, the meta-GGA LAK and the GGA PBEsol are single points on its structures. Each functional's last run had a search for lower electronic states, and a free spin unless a note says otherwise. A hybrid gives the oxide the widest gap of these, and is the least suited to the metal. The learned potential PET-MAD tried it in 14 voids of this region, and relaxed 28 more starts around the best. r²SCAN relaxed 5 of the resulting forms. Before r²SCAN's lowest form was chosen, another learned potential relaxed 64 distortions of the best so far, which gave no new form to try. The lattice is the clean stack's. Every formation energy includes r²SCAN's step to a 4×4×1 mesh, which is −0.00 eV. The oxide's band edges are its bulk's in the same functional, lined up by the potential at its inner atoms. The cell is neutral, so any charge on the defect comes from the electrodes, whose Fermi level sets it. Every value is for this cell's 9.4 × 10¹³ defects per cm², with no correction to a lone defect. Inside the oxide that density favours smaller charges, lowers a positive defect's levels and raises a negative one's. No value has vibrations or temperature.", "known_errors": "Against 10 measured barriers for electrons, in stacks with stoichiometric interfaces, HSE06 was 1.34 eV off on average (42% of their size), mostly too low. That failed our check, as it did no better between like cases than predicting no change. Against 8 measured barriers for electrons, in stacks with oxidised interfaces, HSE06 was 0.80 eV off on average (25% of their size), mostly too low. That failed our check, as it did no better between like cases than predicting no change. A defect's shift of the barrier had the measured sign in 9 of 9 cases in HSE06, as a median over sites, though 7 of those medians were under 0.1 eV. No formation energy or size of a shift was checked. Where this model's barriers differ from a real gate's, a defect inside the oxide can take another charge there, and its energy differs by about its charge times that. In r²SCAN, doubling the cell's area (at one k-point) lowered the formation energies of charged defects inside the oxide by 0.07 to 0.21 eV in HfO₂ (four cases, averaging 3.5% of their mean size) and by 0.4 to 0.5 eV in SiO₂ (three, 23%). It moved two in amorphous Al₂O₃ by −0.1 and +0.7 eV, the second of which had rebuilt the small cell's glass, and two at an interface by up to 0.06 eV. A harder search, from other random starts, agreed within 0.02 eV in 22 of 23 sampled cases, and lowered one O vacancy in a glass by 1.4 eV (23%). Both used only PET-MAD. Further starts from another learned potential lowered 5 of 50 cases by over 0.1 eV, by a median of 0.4 eV (19%) and up to 4.8, and the method says whether this case had those. No search annealed, so a lower form can still be missed, above all in a glass.", "notes": ["In r²SCAN the bonding also changed over 5 Å from the defect (O137–Hf158), which is particular to this model, and the bands' shifts include that dipole. Atoms there moved by up to 0.7 Å, so in another cell the energy could differ by half an eV or more.", "The clean oxide has filled states of its own in its gap, 0.6 eV under the Fermi level in r²SCAN."], "conventions": "A formation energy exchanges atoms with N₂ molecules. Edges and peaks count from the Fermi level, and the near atoms' places from the defect, with z rising through the oxide from interface 1 to 2. The barrier runs from the Fermi level to the oxide's conduction edge. The bands' shift fades towards a far electrode because the two are shorted. The barrier's shift follows that of the bands back to the nearer interface, and a positive one raises the electrode's effective work function. A peak is one in the density of Kohn–Sham states on the oxide's atoms near the defect, between −5 and +2.8 eV, and isn't a charge transition level. An orbital of both spins that lay wholly on those atoms would count as two states.", "formation_energy_eV": {"HSE06": -3.36, "LAK": -3.53, "r²SCAN": -3.45, "PBEsol": -3.01}, "shift_of_that_barrier_eV": {"HSE06": 0.58, "LAK": 0.55, "r²SCAN": 0.52, "PBEsol": 0.47}, "agreement_of_the_functionals": {"formation_energy": "the same sign in all, with a spread of 0.52 eV, or 16% of its mean size", "shift_of_the_barrier": "the same sign in all, with a spread of 0.11 eV, or 21% of its mean size"}, "relaxed_structure": {"r²SCAN": {"bonds_angstrom": {"N289": {"Ti111": 2.09, "Hf134": 2.18, "Hf133": 2.19, "Hf130": 2.31, "Hf131": 2.38}}, "new_bonds_between_host_atoms_angstrom": {"O121–Hf153": 1.99, "Hf129–O149": 2.31, "Hf135–O148": 2.48, "O137–Hf158": 2.36, "O138–Hf153": 2.08, "Hf153–O174": 2.34}, "broken_bonds_angstrom": {"N101–Hf129": 3.08, "Ti111–O121": 4.38, "O121–Hf130": 4.1, "O121–Hf134": 3.9, "O149–Hf153": 3.96, "Hf153–O169": 3.18}, "largest_move_of_a_host_atom_angstrom": {"within 5 Å": 2.47, "beyond": 0.72}, "near_atoms_angstrom": {"N289": [0.0, 0.0, 0.0], "Ti111": [-0.07, 0.06, -2.09], "Hf134": [2.17, -0.23, 0.17], "Hf133": [-2.08, 0.43, 0.55], "Hf130": [-0.44, -2.26, 0.2], "Hf131": [0.2, 2.33, 0.4], "O121": [-0.86, 1.4, 2.01], "O125": [-2.41, -1.54, -0.04], "O146": [1.71, -2.32, -0.02], "O127": [2.23, 1.82, -0.04], "N106": [2.03, -0.35, -2.04], "N107": [-0.37, -2.09, -2.03], "N99": [0.24, 2.17, -2.0], "N100": [-2.11, 0.46, -2.07], "O138": [1.95, -0.21, 2.29], "O143": [-1.88, 2.46, -0.06], "O142": [-0.71, -2.15, 2.23]}}}, "other_minima_without_the_electronic_search": {"r²SCAN": [{"eV_higher": 0.61, "bonded_to": "four Hf and one Ti"}, {"eV_higher": 0.88, "bonded_to": "three Hf and one Ti"}, {"eV_higher": 5.2, "bonded_to": "two Ti, one Hf and one N"}]}, "electrons": {"HSE06": {"oxide_edges_nearest_the_defect_in_the_clean_stack_eV": {"valence": -4.67}, "those_edges_as_the_layer_of_defects_shifts_them_eV": {"valence": -4.21, "conduction": 1.47}, "peaks_that_it_adds_in_that_gap": [{"eV": 1.16, "state": "empty", "states_on_the_near_atoms": 0.5, "mostly_on": ["N289", "Hf131", "Hf134", "O138"]}], "bader_electrons_gained_by_the_electrode": -1.44, "bader_charges": {"N289": -1.84, "Ti111": 1.97, "Hf134": 2.64, "Hf133": 2.63, "Hf130": 2.65, "Hf131": 2.63}, "their_changes_from_the_clean_stack": {"Ti111": 0.12, "Hf134": -0.05, "Hf133": 0.05, "Hf130": 0.01, "Hf131": 0.07}, "spin_on_the_near_atoms_muB": 0.0, "shift_of_the_oxide's_bands_eV_by_distance_from_that_interface": {"5 Å": 0.47, "8 Å": 0.36, "11 Å": 0.29, "14 Å": 0.23, "17 Å": 0.14}}, "LAK": {"oxide_edges_nearest_the_defect_in_the_clean_stack_eV": {"valence": -3.98}, "those_edges_as_the_layer_of_defects_shifts_them_eV": {"valence": -3.54, "conduction": 1.27}, "peaks_that_it_adds_in_that_gap": [{"eV": -3.31, "state": "filled", "states_on_the_near_atoms": 1.8, "mostly_on": ["N289", "O121"]}, {"eV": 0.98, "state": "empty", "states_on_the_near_atoms": 0.5, "mostly_on": ["Hf131", "N289", "Hf134", "O138"]}], "bader_electrons_gained_by_the_electrode": -1.46, "bader_charges": {"N289": -1.86, "Ti111": 1.98, "Hf134": 2.66, "Hf133": 2.64, "Hf130": 2.67, "Hf131": 2.65}, "their_changes_from_the_clean_stack": {"Ti111": 0.11, "Hf134": -0.04, "Hf133": 0.04, "Hf130": 0.01, "Hf131": 0.07}, "spin_on_the_near_atoms_muB": 0.0, "shift_of_the_oxide's_bands_eV_by_distance_from_that_interface": {"5 Å": 0.45, "8 Å": 0.33, "11 Å": 0.27, "14 Å": 0.21, "17 Å": 0.13}}, "r²SCAN": {"oxide_edges_nearest_the_defect_in_the_clean_stack_eV": {"valence": -3.81}, "those_edges_as_the_layer_of_defects_shifts_them_eV": {"valence": -3.39, "conduction": 1.19}, "peaks_that_it_adds_in_that_gap": [{"eV": -3.2, "state": "filled", "states_on_the_near_atoms": 1.9, "mostly_on": ["N289", "O121"]}, {"eV": 0.93, "state": "empty", "states_on_the_near_atoms": 0.5, "mostly_on": ["Hf131", "N289", "Hf134", "O138"]}], "bader_electrons_gained_by_the_electrode": -1.39, "bader_charges": {"N289": -1.81, "Ti111": 1.92, "Hf134": 2.6, "Hf133": 2.58, "Hf130": 2.61, "Hf131": 2.59}, "their_changes_from_the_clean_stack": {"Ti111": 0.1, "Hf134": -0.05, "Hf133": 0.05, "Hf130": 0.01, "Hf131": 0.07}, "spin_on_the_near_atoms_muB": 0.0, "shift_of_the_oxide's_bands_eV_by_distance_from_that_interface": {"5 Å": 0.43, "8 Å": 0.32, "11 Å": 0.26, "14 Å": 0.2, "17 Å": 0.12}}, "PBEsol": {"oxide_edges_nearest_the_defect_in_the_clean_stack_eV": {"valence": -3.33}, "those_edges_as_the_layer_of_defects_shifts_them_eV": {"valence": -2.95, "conduction": 1.02}, "peaks_that_it_adds_in_that_gap": [{"eV": -2.82, "state": "filled", "states_on_the_near_atoms": 2.0, "mostly_on": ["N289", "O121"]}, {"eV": 0.79, "state": "empty", "states_on_the_near_atoms": 0.4, "mostly_on": ["N289", "Hf131", "Hf134", "O138"]}], "bader_electrons_gained_by_the_electrode": -1.29, "bader_charges": {"N289": -1.71, "Ti111": 1.81, "Hf134": 2.48, "Hf133": 2.46, "Hf130": 2.49, "Hf131": 2.47}, "their_changes_from_the_clean_stack": {"Ti111": 0.09, "Hf134": -0.05, "Hf133": 0.05, "Hf130": 0.0, "Hf131": 0.07}, "spin_on_the_near_atoms_muB": 0.0, "shift_of_the_oxide's_bands_eV_by_distance_from_that_interface": {"5 Å": 0.39, "8 Å": 0.28, "11 Å": 0.22, "14 Å": 0.17, "17 Å": 0.1}}}, "run_times": ["survey of an interstitial's places with the learned potential PET-MAD (289 atoms): 371 s on 16 vCPUs (AMD EPYC).", "search of the defect's forms with the learned potential PET-MAD (289 atoms): 514 s on 16 vCPUs (AMD EPYC).", "relaxation with r²SCAN, 7 runs (288 to 289 atoms): 193 to 887 s each on 16 vCPUs (AMD EPYC).", "single point with r²SCAN, 4 runs (288 to 289 atoms): 306 to 1,313 s each on 32 vCPUs (AMD EPYC).", "relaxations with a learned potential, and not DFT (289 atoms): 12 s on one shared H100.", "single point with HSE06 (288 atoms): 215 s on one H200.", "single point with HSE06 (289 atoms): 270 s on one H100.", "single point with LAK, 2 runs (288 to 289 atoms): 1,003 to 1,124 s each on 32 vCPUs (AMD EPYC, Intel Xeon).", "single point with PBEsol, 2 runs (288 to 289 atoms): 452 to 741 s each on 32 vCPUs (AMD EPYC)."]}